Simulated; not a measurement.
{"formula": "MoO3", "space_group": "Pna2_1", "property": "point defect", "of": {"defect": "Sb on Mo's site"}, "method": {"name": "r²SCAN supercell at one k-point, searched from several starting structures in PBEsol, corrected for its size, and set against HSE06's band edges", "program": "VASP 6.6.1, with our DFT code for the band edges and the permittivity, and pydefect 0.10.1 for the correction", "known_error": "Twenty-four acceptors' levels were 0.26 eV from measured ones on average, and mostly too deep; formation energies were 0.5 eV off for Schottky and Frenkel pairs, nearly all in halides, and a like calculation of neutral oxygen vacancies was 0.8 eV off."}, "notes": ["Charges from +3 to −1 were calculated, in a supercell of 64 atoms whose images lie 10.6 Å apart. There, at one mean-value k-point, away from Γ, VASP relaxed 17 defect structures with PBEsol, and then, with r²SCAN, the best at each charge that the defect held. A relaxation stops, often at its first step in the second functional, once it is predicted to gain under 4 meV more in the first or 8 meV in the second, and that gain is counted. One that runs out of steps may have up to 50 meV left. The size correction (after Kumagai and Oba) uses a static permittivity of 10 to 125 by axis.", "The remaining notes are on the crystal's structure and ground state.", "The gap in r²SCAN is typically 20 to 30% too narrow, by our tests."], "caution": "Some of these results are doubtful; see the notes after them.", "structure": {"cell": {"a": 5.587, "b": 5.423, "c": 7.163}, "sites": [["Mo", "4a", 0.0834, 0.006, 0], ["O", "4a", 0.0083, 0.9309, 0.2479], ["O", "4a", 0.1987, 0.2867, 0.4594], ["O", "4a", 0.2488, 0.271, 0.0362]], "relaxed_in": "r²SCAN", "starting_structure": "a calculated one from the Materials Project"}, "values": {"host_band_gap_eV": 3.08, "stable_charges": null, "transition_levels": [{"charges": "+3/+2", "above_valence_band_eV": 0.01, "below_conduction_band_eV": 3.07}, {"charges": "+2/+1", "above_valence_band_eV": null, "below_conduction_band_eV": null}, {"charges": "+1/-1", "above_valence_band_eV": null, "below_conduction_band_eV": null}], "formation_energy_with_fermi_level_at_valence_band_top_eV": {"+3": -0.28, "+2": -0.27, "+1": null, "0": 2.48, "-1": 3.56}, "formation_energy_with_fermi_level_in_mid_gap_eV": null, "growth_for_these_energies": {"favours_the_defect": "most", "chemical_potentials_from_elements_at_0_K_eV": {"Sb": -2.3, "Mo": -4.98}, "in_equilibrium_with": ["O₂ gas at 1000 K and 1 bar", "solid SbO₂ from the Materials Project"]}, "unpaired_electrons": {"+3": 0, "+2": 1, "+1": 0, "-1": 0}, "capture_of_a_carrier": {"charge_before": 0, "captures": "electron", "zero_phonon_line_eV": 2.0, "relaxation_energy_eV": 1.11, "mean_phonon_energy_meV": 50, "huang_rhys_factor": 22.1, "classical_barrier_to_nonradiative_capture_eV": 0.18, "emission_peak_if_radiative_eV": 0.89, "emission_width_at_300_K_eV": 0.64}}, "ground_state": {"method": "r²SCAN", "program": "our DFT code", "energy_above_hull_meV_per_atom": 0, "magnetic_order": "none"}, "notes_on_the_results": {"notes": ["Aligned by the mean electrostatic potential, HSE06's valence-band top lies 0.65 eV below r²SCAN's, and its conduction-band bottom 0.24 eV above r²SCAN's, whose gap is 2.19 eV with the supercell's settings. Unless it is said below, a deep level stays put while those edges move, so its depth changes by that edge's shift.", "At a charge of −1, it has 6 O at 1.91 to 2.13 Å, where Mo had 6 O at 1.73 to 2.26 Å. At a charge of +2, with one unpaired electron and 92% of the atoms' spin on two O, it has 6 O at 1.90 to 2.12 Å, where Mo had 4 O at 1.73 to 1.91 Å, and lies 0.7 Å off the site, and one O atom has moved 0.8 Å off its site, and two O have formed a bond of 1.38 Å. At a charge of +3, it has 6 O at 1.89 to 2.20 Å, where Mo had 4 O at 1.73 to 1.91 Å, and lies 0.8 Å off the site, and one O atom has moved 0.9 Å off its site, and two O have formed a bond of 1.32 Å.", "At a charge of 0 the defect can capture an electron from the conduction-band bottom, which frees 2.00 eV. The atoms then move, by 2.7 amu^½ Å in mass-weighted distance, and give 1.11 eV to phonons, so the emission peaks at 0.89 eV. Of that relaxation, 0.33 eV is the correction for the cell's size, mostly for the ions' polarisation beyond it. The motion and its forces are only those within the cell. By the forces that set off that motion, the phonons' mean energy is 50 meV, and so the Huang–Rhys factor is 22. That makes the band 0.56 eV wide at half its height in the cold, and 0.64 eV at 300 K. The two states' parabolas cross 0.18 eV up, which is the classical barrier to capture without light. Any error in HSE06's gap passes into these energies. This capture is at the level (0/−1), 1.08 eV above the valence-band top and 2.00 eV below the conduction-band bottom. That isn't among the levels above, since the state at a charge of 0 misses being stable by 0.20 eV where it comes nearest. In that state, with one unpaired electron and 79% of the atoms' spin on two O, it has 6 O at 1.92 to 2.05 Å, where Mo had 4 O at 1.73 to 1.91 Å. Stiff modes rule the phonons' mean energy, so the Huang–Rhys factor is a lower bound. In our tests in GaN, this method's emission peaks were 0.15 to 0.9 eV too low.", "That near the valence-band top, and at so high a charge, (+3/+2) may not lie in the gap at all, given the error of the correction for the cell's size.", "The closed shell at a charge of +1 came out unstable beside a stable open one, from whose structure it wasn't started. So a lower form or spin of it may have been missed, and its energy and levels aren't settled. That charge may be the lowest in mid-gap, so the energy there isn't settled.", "These numbers aren't settled, and are only for information. The charges that came out stable are +3, +2 and −1. With the Fermi level at the valence-band top, the formation energy came out at 1.15 eV at a charge of +1. Counted from the valence-band top, the runs put the level (+2/−1) at 1.28 eV. In mid-gap the formation energy came out at 2.02 eV.", "O₂ is taken as no richer than at 1000 K and 1 bar, and all else is at 0 K. With the Fermi level less than 0.14 eV above the valence-band top its energy is below zero, so it would form until it had pushed the Fermi level back.", "The level (+3/+2) lies inside r²SCAN's own valence band, and would leave the gap if it moved with that edge to HSE06's. By this method, the last hole at a charge of +3 is bound hardly more deeply, if at all, than one that traps itself in the perfect crystal, which gains 0.33 eV with its self-interaction avoided. So it may belong or pass to the host, and that charge may not be stable. Its structure at a charge of +1 isn't described here, and may differ by bonds that are broken or made. This Sb has no valence electron left to give once the defect's charge is −1, so at +3 the further holes are on the host's atoms. Only the nearest neighbours are listed, so longer bonds may be left out. In such a compound of Mo, HSE06's gap may be too wide as well as too narrow, and the levels' depths err with it. The edges' error also passes into the formation energies of charged states, and of those with a shallow or localised carrier.", "The remaining notes are on the crystal's structure and ground state.", "The crystal's relaxation began in space group Pc with 16 atoms in the primitive cell, and ended within 0.03 Å of the higher symmetry of space group Pna2_1."]}, "run_times": {"this_property": ["Our DFT code, r²SCAN single point (16 atoms, 48 k-points): 7 s on 4 vCPUs (AMD EPYC).", "Our DFT code, HSE06 single point with band energies (16 atoms, 54 k-points, bands at 3 k-points): 83 s on 16 vCPUs (AMD EPYC).", "Our DFT code, r²SCAN single point with band energies (16 atoms, 96 k-points, bands at 4 k-points): 16 s on 4 vCPUs (AMD EPYC).", "Our DFT code, r²SCAN DFPT Γ-point phonons, permittivity and Born charges with their ground state (16 atoms, 72 k-points, further k-points of its own for the field's response): 53 s on 16 vCPUs (AMD EPYC).", "Our DFT code, r²SCAN DFPT Γ-point phonons with their ground state (16 atoms, 280 k-points): 2.0 min on 16 vCPUs (AMD EPYC).", "pydefect, finite-size charge corrections, 21 runs: 2 to 3 s each on 4 vCPUs (AMD EPYC), summing to 56 s.", "Its runs, timed or not, include those on the perfect crystal, and any on an element, but not those behind its hull of competing phases."]}}